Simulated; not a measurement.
{"what": "Decomposition of SiCl2(CH3)2 in the gas", "formula": "SiC2H6Cl2", "about": "The first step by which one uncharged molecule falls into two, in the gas, which competes with atomic layer deposition. Routes of several steps, chains of radicals, reactions between molecules and those on surfaces weren't searched, and any of them can be far faster. The molecule is a precursor, a co-reactant or a possible by-product of a cycle that deposits a conductor, and may never have been made. Formulas show which atoms are joined, and no multiple bonds.", "method": {"program": "The DFT code, in Gaussian basis sets, with all electrons and scalar relativity (X2C), but for the values that are marked as in plane waves.", "search": "The learned potential OrbMol-v2 searched each species' shapes, conformers and spins. It also ranked the breaking of every bond outside a ring, and the usual eliminations, in which an atom or group moves through a ring of up to six to another that then leaves. It sought the saddles of up to six with low products. DFT followed the loss of each ligand from a metal, and what the potential found likeliest of the rest. Retro-ene steps, those that break two bonds of a ring, and most within one alkyl group weren't searched.", "structures": "The lowest few forms of each low spin, and the saddles, were relaxed in PBE0-D3(BJ), which also gave the harmonic vibrations. That used x2c-TZVPPall on C and H, and the energies' basis on other atoms.", "energies": "Single points on those structures, each with a search for lower electronic states, in x2c-TZVPPall (quadruple zeta from K on) with added diffuse functions, and with no counterpoise correction. Open shells are unrestricted, and so is a singlet where that lowers it. Each species has the spin that is lowest in ωB97M-V, which is the main method, and a saddle has the molecule's. ωB97M(2) is a double hybrid, which can fail badly for a partly filled d shell.", "CCSD(T)": "On restricted Hartree–Fock orbitals, in x2c-TZVPPall, plus MP2's change on going to x2c-QZVPPall with added diffuse functions. Hf to Hg instead have cc-pwCVTZ-PP and cc-pwCVQZ-PP, with core potentials. The valence is correlated, with any shells just under it. It isn't extrapolated to a complete basis.", "plane_waves": "Four functionals that are used on metals' surfaces are shown for comparison, and enter no rate. They are PAW single points on the same structures and spins, with 10 Å or more between periodic images, and cutoffs centred on 510 or 570 eV. RPBE has no dispersion, and optB88-vdW is close kin to rev-vdW-DF2, so their agreement shows little.", "thermal_terms": "An ideal gas of rigid rotors with unscaled harmonic vibrations, in one conformer. The entropy of modes under about 100 cm⁻¹ is damped by Grimme's formula. All the methods share these terms, and the spin–orbit shift.", "charges_and_bond_orders": "Intrinsic charges come from the DFT code's own form of intrinsic atomic orbitals, and bond orders are Wiberg–Mayer indices in similar orbitals.", "rates": "A channel with a saddle has transition-state theory's rate, with no tunnelling. One without is a rough ceiling, as no path was calculated: the equilibrium constant, times the rate at which its products would rejoin at every collision of hard spheres 5 Å across. That ceiling and kT/h cap every channel. A barrier to rejoining, a change of spin or the need to line up can make the real rate lower by powers of ten. Each is then slowed to 100 Pa of N2 by Lindemann and Hinshelwood's formula, with strong collisions and harmonic states. They're forward rates alone, and an error of 10 kJ/mol changes one 8-fold at 300 °C. The shared entropies' error can be tenfold too, and isn't in the spread."}, "check_against_measurements": "A check on 9 measured activation energies (of β-hydride elimination from alkyls of B, Al and Ga, and of the decay of SiH4, Si2H6 and GeH4) missed its marks, as only 5 gave a saddle in PBE0. With ωB97M-V added for such saddles, 9 of the same cases give one, and ωB97M-V is off by a mean of 10 kJ/mol (6.3%), and most on Si2H6, whose saddle lies under its products. Its changes between like molecules are 83% off, and too few are clear for a verdict. On 36 measured main-group bond enthalpies (nearly all to H, halogens or alkyls, and none of them to Ga or In), ωB97M-V is off by a mean of 10 kJ/mol (3.1%), and passes the marks that were set beforehand. Those had too few cases like this molecule's fastest channel to check it. Against 5 measured rates of silanes' and aluminium alkyls' eliminations at high pressure, the rates were off by a mean factor of 18.1 in ωB97M-V, 19.8 in PBE0-D3(BJ) and 86.0 in r²SCAN-D4. As free-energy barriers, in ωB97M-V, 8 differences between them of over 0.2 eV (0.68 on average) were 29% off, and 100% had the right sign. So ωB97M-V missed our pass mark (tenfold, with differences under 50% off and 85% right in sign). No transition metal's rate was checked, nor the slowing at low pressure.", "searched": {"starts_of_the_molecule": 16, "channels_ranked_by_the_learned_potential": 8, "saddles_sought": 4, "saddles_that_it_found": 2}, "doubts": ["Some of these results are doubtful; see the notes after them."], "channels": [{"reaction": "SiCl2(CH3)2 → SiCl(CH2)(CH3) + HCl", "how": "H moves from C to Cl through a ring of 4 atoms, and the bond between that Cl and Si breaks", "products_less_the_molecule": {"enthalpy_at_298_K_kJ_per_mol": {"ωB97M-V": 333.2, "PBE0-D3(BJ)": 335.3, "r²SCAN-D4": 332.4, "ωB97M(2)": 332.3, "CCSD(T)": 326.5}, "agreement": "They agree on its sign, and span 9 kJ/mol, or 3% of ωB97M-V's.", "the_same_in_plane_waves": {"rev-vdW-DF2": 311.8, "r²SCAN+rVV10": 335.5, "optB88-vdW": 314.6, "RPBE": 291.6}, "PBE0-D3(BJ)_entropy_at_298_K_and_1_bar_J_per_mol_K": 153}, "saddle": {"notes": "It's the lowest of 16 tries with the learned potential, refined in PBE0-D3(BJ). It was followed downhill to both sides in PBE0-D3(BJ). In ωB97M-V's enthalpy it lies below the separate products.", "over_the_molecule": {"enthalpy_at_298_K_kJ_per_mol": {"ωB97M-V": 325.4, "PBE0-D3(BJ)": 312.1, "r²SCAN-D4": 306.5, "ωB97M(2)": 329.3, "CCSD(T)": 328.0}, "agreement": "They agree on its sign, and span 23 kJ/mol, or 7% of ωB97M-V's.", "the_same_in_plane_waves": {"rev-vdW-DF2": 288.0, "r²SCAN+rVV10": 307.8, "optB88-vdW": 292.4, "RPBE": 285.8}, "PBE0-D3(BJ)_entropy_at_298_K_and_1_bar_J_per_mol_K": 18}, "in_PBE0-D3(BJ)": {"imaginary_wavenumber_cm⁻¹": 655, "breaking": [{"bond": "C–H", "length_Å": 1.594, "PBE0_order": 0.29}, {"bond": "Si–Cl", "length_Å": 3.047, "PBE0_order": 0.11}], "forming": [{"bond": "Cl–H", "length_Å": 1.482, "PBE0_order": 0.56}], "atoms_Å": "C 0.000 0.000 0.000; H -0.530 -0.995 -1.127; H 0.956 0.320 -0.400; H -0.757 0.767 0.103; Si -0.084 -1.466 0.890; C 1.178 -2.797 0.940; H 1.529 -2.954 1.962; H 2.021 -2.527 0.303; H 0.736 -3.725 0.574; Cl -0.967 -2.150 -1.945; Cl -1.763 -1.935 1.905"}}, "forward_rate_at_300_°C": {"log10_per_s_in_100_Pa_of_N2": {"ωB97M-V": -15.9, "PBE0-D3(BJ)": -14.6, "r²SCAN-D4": -14.1, "ωB97M(2)": -16.2, "CCSD(T)": -16.1}, "in_ωB97M-V": {"at_high_pressure": {"log10_per_s": -15.9, "Arrhenius_energy_kJ_per_mol": 327, "log10_of_the_prefactor_per_s": 14.0}, "log10_of_the_share_of_10_Pa_of_this_reactant_that_this_step_alone_would_split_at_equilibrium": -9.2}}}, {"reaction": "SiCl2(CH3)2 → SiCl2CH3 + CH3", "how": "a covalent bond breaks", "products_less_the_molecule": {"enthalpy_at_298_K_kJ_per_mol": {"ωB97M-V": 398.7, "PBE0-D3(BJ)": 377.0, "r²SCAN-D4": 359.8, "ωB97M(2)": 398.4, "CCSD(T)": 389.7}, "agreement": "They agree on its sign, and span 39 kJ/mol, or 10% of ωB97M-V's.", "the_same_in_plane_waves": {"rev-vdW-DF2": 368.8, "r²SCAN+rVV10": 360.9, "optB88-vdW": 364.7, "RPBE": 337.8}, "PBE0-D3(BJ)_entropy_at_298_K_and_1_bar_J_per_mol_K": 170}, "ceiling_on_the_forward_rate_at_300_°C": {"log10_per_s_in_100_Pa_of_N2": {"ωB97M-V": -17.4, "PBE0-D3(BJ)": -15.4, "r²SCAN-D4": -13.9, "ωB97M(2)": -17.4, "CCSD(T)": -16.6}, "in_ωB97M-V": {"at_high_pressure": {"log10_per_s": -17.4, "Arrhenius_energy_kJ_per_mol": 397, "log10_of_the_prefactor_per_s": 18.7}, "log10_of_the_share_of_10_Pa_of_this_reactant_that_this_step_alone_would_split_at_equilibrium": -11.7}}}, {"reaction": "SiCl2(CH3)2 → SiCl2(CH2)(CH3) + H", "how": "a covalent bond breaks", "products_less_the_molecule": {"enthalpy_at_298_K_kJ_per_mol": {"ωB97M-V": 429.1, "PBE0-D3(BJ)": 415.8, "r²SCAN-D4": 409.4, "ωB97M(2)": 431.7, "CCSD(T)": 427.1}, "agreement": "They agree on its sign, and span 22 kJ/mol, or 5% of ωB97M-V's.", "the_same_in_plane_waves": {"rev-vdW-DF2": 426.4, "r²SCAN+rVV10": 409.2, "optB88-vdW": 421.1, "RPBE": 402.9}, "PBE0-D3(BJ)_entropy_at_298_K_and_1_bar_J_per_mol_K": 137}, "ceiling_on_the_forward_rate_at_300_°C": {"log10_per_s_in_100_Pa_of_N2": {"ωB97M-V": -21.3, "PBE0-D3(BJ)": -20.1, "r²SCAN-D4": -19.5, "ωB97M(2)": -21.6, "CCSD(T)": -21.2}, "in_ωB97M-V": {"at_high_pressure": {"log10_per_s": -21.3, "Arrhenius_energy_kJ_per_mol": 430, "log10_of_the_prefactor_per_s": 17.8}, "log10_of_the_share_of_10_Pa_of_this_reactant_that_this_step_alone_would_split_at_equilibrium": -13.9}}}, {"reaction": "SiCl2(CH3)2 → C2H6 + SiCl2", "how": "an elimination", "products_less_the_molecule": {"enthalpy_at_298_K_kJ_per_mol": {"ωB97M-V": 209.6, "PBE0-D3(BJ)": 221.2, "r²SCAN-D4": 229.2, "ωB97M(2)": 213.7, "CCSD(T)": 213.5}, "agreement": "They agree on its sign, and span 20 kJ/mol, or 9% of ωB97M-V's.", "the_same_in_plane_waves": {"rev-vdW-DF2": 189.2, "r²SCAN+rVV10": 230.5, "optB88-vdW": 189.7, "RPBE": 169.8}, "PBE0-D3(BJ)_entropy_at_298_K_and_1_bar_J_per_mol_K": 151}, "saddle": "In 48 tries the learned potential found no saddle that joins these, which doesn't show that there is none. It has no rate."}, {"reaction": "SiCl2(CH3)2 → SiClCH3 + CH3Cl", "how": "an elimination", "products_less_the_molecule": {"enthalpy_at_298_K_kJ_per_mol": {"ωB97M-V": 363.3, "PBE0-D3(BJ)": 373.2, "r²SCAN-D4": 384.7, "ωB97M(2)": 367.3, "CCSD(T)": 365.2}, "agreement": "They agree on its sign, and span 21 kJ/mol, or 6% of ωB97M-V's.", "the_same_in_plane_waves": {"rev-vdW-DF2": 342.5, "r²SCAN+rVV10": 386.5, "optB88-vdW": 343.9, "RPBE": 321.6}, "PBE0-D3(BJ)_entropy_at_298_K_and_1_bar_J_per_mol_K": 171}, "saddle": "In 48 tries the learned potential found no saddle that joins these, which doesn't show that there is none. It has no rate."}], "these_channels_together": {"conditions": "10 Pa of the vapour in 100 Pa of N2. In ωB97M-V at 300 °C the fastest is SiCl2(CH3)2 → SiCl(CH2)(CH3) + HCl, which has the rate of its saddle. It's for single molecules, with no oligomer counted.", "fastest_of_them_at_300_°C": {"ωB97M-V": "SiCl2(CH3)2 → SiCl(CH2)(CH3) + HCl", "PBE0-D3(BJ)": "SiCl2(CH3)2 → SiCl(CH2)(CH3) + HCl", "r²SCAN-D4": "SiCl2(CH3)2 → SiCl2CH3 + CH3", "ωB97M(2)": "SiCl2(CH3)2 → SiCl(CH2)(CH3) + HCl", "CCSD(T)": "SiCl2(CH3)2 → SiCl(CH2)(CH3) + HCl"}, "log10_of_the_forward_rate_per_s": {"100 °C": {"ωB97M-V": -31.8, "PBE0-D3(BJ)": -29.9, "r²SCAN-D4": -29.2, "ωB97M(2)": -32.3, "CCSD(T)": -32.2}, "200 °C": {"ωB97M-V": -22.1, "PBE0-D3(BJ)": -20.7, "r²SCAN-D4": -20.0, "ωB97M(2)": -22.6, "CCSD(T)": -22.4}, "300 °C": {"ωB97M-V": -15.8, "PBE0-D3(BJ)": -14.6, "r²SCAN-D4": -13.7, "ωB97M(2)": -16.2, "CCSD(T)": -16.0}, "400 °C": {"ωB97M-V": -11.3, "PBE0-D3(BJ)": -10.1, "r²SCAN-D4": -9.0, "ωB97M(2)": -11.5, "CCSD(T)": -11.2}}, "spread_across_methods_in_powers_of_ten": {"100 °C": 3.2, "200 °C": 2.6, "300 °C": 2.5, "400 °C": 2.6}, "°C_at_which_the_forward_rate_reaches_0.01_per_s": {"ωB97M-V": 730, "PBE0-D3(BJ)": 675, "r²SCAN-D4": 630, "ωB97M(2)": 730, "CCSD(T)": 705}, "°C_at_which_SiCl2(CH3)2 → SiCl(CH2)(CH3) + HCl_alone_would_split_1%_of_10_Pa_of_its_reactant_at_equilibrium": {"ωB97M-V": "over 800", "PBE0-D3(BJ)": "over 800", "r²SCAN-D4": "over 800", "ωB97M(2)": "over 800", "CCSD(T)": 790}}, "species": [{"species": "SiCl2(CH3)2", "spin_in_ωB97M-V": "singlet", "in_PBE0-D3(BJ)": {"bond_lengths_Å": {"C–H": [1.09], "Si–C": [1.85], "Si–Cl": [2.06]}, "dipole_moment_D": 2.41, "highest_filled_level_eV": -8.64, "orbital_gap_eV": 8.3, "zero_point_energy_kJ_per_mol": 203.6, "entropy_at_298_K_J_per_mol_K": 359, "atoms_Å": "C 0.000 0.000 0.000; H 0.646 0.005 -0.880; H 0.515 0.511 0.816; H -0.911 0.551 -0.235; Si -0.402 -1.738 0.488; C 1.068 -2.779 0.909; H 1.613 -2.338 1.747; H 1.740 -2.849 0.051; H 0.756 -3.785 1.189; Cl -1.424 -2.637 -1.057; Cl -1.658 -1.686 2.119"}}, {"species": "CH3", "spin_in_ωB97M-V": "doublet", "in_PBE0-D3(BJ)": {"bond_lengths_Å": {"C–H": [1.08]}, "atoms_Å": "C 0.000 0.000 0.000; H 0.208 0.568 0.894; H -0.318 -1.029 0.076; H 0.110 0.460 -0.970"}}, {"species": "SiCl2CH3", "spin_in_ωB97M-V": "doublet", "in_PBE0-D3(BJ)": {"bond_lengths_Å": {"C–H": [1.09], "Si–C": [1.86], "Si–Cl": [2.06]}, "atoms_Å": "C 0.000 0.000 0.000; H -0.141 -0.223 1.058; H -0.874 -0.345 -0.558; H 0.105 1.077 -0.131; Si 1.518 -0.870 -0.639; Cl 1.752 -0.447 -2.639; Cl 1.275 -2.903 -0.419"}}, {"species": "SiCl2(CH2)(CH3)", "spin_in_ωB97M-V": "doublet", "in_PBE0-D3(BJ)": {"bond_lengths_Å": {"C–H": [1.08, 1.09], "Si–C": [1.82, 1.85], "Si–Cl": [2.06]}, "atoms_Å": "C 0.000 0.000 0.000; H -0.796 -0.584 0.447; H -0.319 0.836 -0.614; Si 1.760 -0.446 0.188; C 2.923 0.973 -0.032; H 2.729 1.741 0.720; H 2.797 1.411 -1.024; H 3.955 0.636 0.070; Cl 2.235 -1.901 -1.193; Cl 2.020 -1.275 2.052"}}, {"species": "H", "spin_in_ωB97M-V": "doublet"}, {"species": "SiCl(CH2)(CH3)", "spin_in_ωB97M-V": "singlet", "in_PBE0-D3(BJ)": {"bond_lengths_Å": {"C–H": [1.08, 1.09], "Si–C": [1.69, 1.85], "Si–Cl": [2.04]}, "atoms_Å": "C 0.000 0.000 0.000; H 0.299 0.861 0.582; H -0.502 0.196 -0.940; Si 0.283 -1.590 0.494; C -0.166 -3.146 -0.398; H -0.671 -2.897 -1.331; H 0.728 -3.731 -0.621; H -0.827 -3.762 0.214; Cl 1.221 -2.001 2.259"}}, {"species": "HCl", "spin_in_ωB97M-V": "singlet", "in_PBE0-D3(BJ)": {"bond_lengths_Å": {"Cl–H": [1.28]}, "atoms_Å": "Cl 0.000 0.000 0.000; H -1.251 0.157 -0.211"}}, {"species": "C2H6", "spin_in_ωB97M-V": "singlet", "in_PBE0-D3(BJ)": {"bond_lengths_Å": {"C–H": [1.09], "C–C": [1.52]}, "atoms_Å": "C 0.000 0.000 0.000; H -0.835 0.075 -0.699; H 0.750 -0.650 -0.455; H 0.440 0.995 0.092; C -0.451 -0.534 1.348; H -0.893 -1.528 1.256; H -1.201 0.117 1.803; H 0.384 -0.609 2.047"}}, {"species": "SiCl2", "spin_in_ωB97M-V": "singlet", "in_PBE0-D3(BJ)": {"bond_lengths_Å": {"Si–Cl": [2.08]}, "atoms_Å": "Cl 0.000 0.000 0.000; Si 1.859 0.891 -0.262; Cl 1.871 1.216 -2.315"}}, {"species": "CH3Cl", "spin_in_ωB97M-V": "singlet", "in_PBE0-D3(BJ)": {"bond_lengths_Å": {"C–H": [1.09], "C–Cl": [1.77]}, "atoms_Å": "C 0.000 0.000 0.000; H 0.423 0.991 0.134; H -1.004 0.070 -0.408; H 0.633 -0.596 -0.652; Cl -0.089 -0.795 1.583"}}, {"species": "SiClCH3", "spin_in_ωB97M-V": "singlet", "in_PBE0-D3(BJ)": {"bond_lengths_Å": {"C–H": [1.09], "Si–C": [1.89], "Si–Cl": [2.1]}, "atoms_Å": "C 0.000 0.000 0.000; H 0.657 -0.063 0.874; H 0.260 -0.841 -0.651; H -1.037 -0.107 0.324; Si 0.279 1.630 -0.907; Cl 2.326 1.412 -1.298"}}], "relaxed_again_in_plane_waves": {"method": "From the same search, relaxed in rev-vdW-DF2 with the spin held, and with vibrations by finite differences. Its entropy is harmonic, at 1 bar, with softer modes raised to 50 cm⁻¹.", "species": [{"species": "SiCl2(CH3)2", "in_rev-vdW-DF2": {"spin": "singlet", "entropy_at_298_K_J_per_mol_K": 362, "wavenumbers_cm⁻¹_(imaginary_as_negative)": "152 154 163 166 211 214 229 446 521 671 687 743 788 817 842 1244 1249 1398 1400 1405 1413 2950 2951 3027 3029 3039 3039"}}]}, "notes_on_the_results": {"doubts": ["The total lacks SiCl2(CH3)2 → C2H6 + SiCl2, which has no rate but may be faster.", "The total lacks SiCl2(CH3)2 → SiClCH3 + CH3Cl, which has no rate but may be faster."]}, "run_times": ["search over shapes, conformers and spins, with the learned potential OrbMol-v2, 10 runs (2 to 11 atoms): 6 to 43 s each on 4 vCPUs (AMD EPYC, Intel Xeon).", "rev-vdW-DF2 relaxations and vibrations in plane waves, in the DFT code (11 atoms): 523 s on 8 vCPUs (AMD EPYC).", "single points in four functionals in plane waves, in the DFT code, 13 runs (1 to 11 atoms): 42 to 202 s each on 8 vCPUs (AMD EPYC, Intel Xeon).", "PBE0-D3(BJ) relaxations and vibrations, in the DFT code, 11 runs (1 to 11 atoms): 3 to 121 s each on 4 vCPUs (AMD EPYC).", "single points in four functionals, with PBE0's charges and bond orders, in the DFT code, 12 runs (1 to 11 atoms): 4 to 95 s each on 4 vCPUs (AMD EPYC).", "survey of the ways to fall apart, with the learned potential OrbMol-v2 (11 atoms): 46 s on 4 vCPUs (AMD EPYC).", "CCSD(T) in a triple-zeta basis, and MP2 in a quadruple-zeta one, in the DFT code, 3 runs (10 to 11 atoms): 19 to 112 s each on 16 vCPUs (AMD EPYC).", "CCSD(T) in a triple-zeta basis, and MP2 in a quadruple-zeta one, in the DFT code, 6 runs (1 to 8 atoms): 2 to 8 s each on 4 vCPUs (AMD EPYC).", "CCSD(T) in a triple-zeta basis, and MP2 in a quadruple-zeta one, in the DFT code, 3 runs (6 to 9 atoms): 13 to 53 s each on 8 vCPUs (AMD EPYC).", "search for a saddle point, with the learned potential OrbMol-v2, 4 runs (11 atoms): 145 to 325 s each on 4 vCPUs (AMD EPYC).", "PBE0-D3(BJ) saddle search and vibrations, in the DFT code (11 atoms): 221 s on 4 vCPUs (AMD EPYC)."]}